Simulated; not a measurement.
{"material": "LaB₆ on N-terminated diamond(001)", "family": "contacts to diamond", "design": {"semiconductor": "diamond", "face": "(001)", "contact": "LaB6", "termination": "N"}, "name": "LaB₆ on N-terminated diamond(001)", "semiconductor": "diamond", "semiconductor_face": "(001)", "contact": "LaB6", "contact_structure": "relaxed from COD 2104747", "contact_space_group": "Pm-3m", "spin": "none, so any magnetic order is left out", "terminating_element": "N", "segregated_element": null, "method": "Periodic cells of alternating semiconductor and contact, each with two interfaces and its own orientation of the contact, which takes the strain. The learned potential PET-MAD chose each cell's endings and arrangement. Our DFT code then relaxed all but the semiconductor's middle in r²SCAN (PAW, 480 eV). A barrier joins r²SCAN's Fermi level to the bulk's HSE06 band edges through the electrostatic potential in that middle, with spin–orbit coupling in the valence edge. It and the interface energy are means of the cell's two interfaces. The interface energy is against the bulk semiconductor and the strained contact, whose strain energy is the learned potential's, at the chemical potentials given, which are in the middle of any range that is left free, and against the pure element for any added atoms. That with no reservoir has each cell at the potentials that favour it least, of those that the two crystals allow. A relaxation has settled once its forces are under 0.12 eV/Å and the next step promises under 0.03 eV, or once they are under 0.35 eV/Å and two steps have gained under 0.03 eV.", "check_against_measurements": {"summary": "This method failed its comparison with measurements on such contacts. Against published hole barriers of 38 contacts on bare or terminated diamond, it was 0.62 eV off (root mean square), and 0.31 eV too high on average. The difference between two contacts or terminations was 0.66 eV off, which ties with the 0.67 eV of predicting none. Compounds and interface energies are unchecked. That comparison came before terminated faces were made to keep their order, and a rerun of most of those cases was no better. The calculated gap is 5.30 eV, against a measured 5.47 (as quoted by Baumann and Nemanich, Journal of Applied Physics 83, 2072, 1998). So these values are this method's, and aren't known to be a real contact's.", "properties": {}}, "notes": ["with one cell, the barrier is that of the arrangement found, and another search could give a different one", "every interface is clean and at 0 K; the search lets the outer 3 to 4 Å of each crystal mix, which for a reactive metal can take up most or all of the contact, as that may be only 11 Å thick", "the search is short and can miss the lowest arrangement, and the barriers have no image lowering or band bending", "the k-mesh is shifted to leave out the zone's centre, so states at a band's very edge aren't sampled; a negative barrier means that the Fermi level lies in the band, and its size is rough", "VASP supplied the band edges' small steps from the k-mesh to the true extrema, and the spin–orbit shift", "each face has one terminating atom for each of its outer atoms, and the search favoured arrangements that keep that layer on it under the contact"], "electron_barrier_eV": 3.22, "hole_barrier_eV": 2.07, "hse06_band_gap_eV": 5.3, "interface_energy_J_per_m2": 2.46, "interface_energy_with_no_reservoir_J_per_m2": 3.2, "values_are": "means over the cells", "cells_without_a_result": 0, "barrier_standard_error_eV": 0.17, "barrier_standard_error_is": "from the 0.17 eV by which such a contact's cells usually scatter", "chemical_potentials_against_the_elements_eV": {"C": 0.0, "La": -2.2, "B": -0.37}, "cells": [{"contact_face": "(100)", "contact_strains_percent": [-4.1, -4.1], "area_angstrom2": 31.7, "formula": "C90B40La8N10", "electron_barrier_eV": 3.22, "hole_barrier_eV": 2.07, "interface_energy_J_per_m2": 2.46, "k_mesh": [6, 6, 1], "largest_force_eV_per_angstrom": 0.324, "relaxation_settled": true, "thickest_mixed_layer_angstrom": 0.0, "contact_atoms": 48, "contact_atoms_over_3.6_angstrom_from_the_semiconductors": 40, "structure_from_the_learned_potential": {"lattice_angstrom": [[2.518, 5.035, 0.0], [-5.035, 2.518, 0.0], [-1.247, -0.009, 33.147]], "species": ["B", "B", "B", "B", "B", "B", "B", "B", "B", "B", "La", "La", "B", "B", "N", "N", "N", "N", "N", "C", "C", "C", "C", "C", "C", "C", "C", "C", "C", "C", "C", "C", "C", "C", "C", "C", "C", "C", "C", "C", "C", "C", "C", "C", "C", "C", "C", "C", "C", "C", "C", "C", "C", "C", "C", "C", "C", "C", "C", "C", "C", "C", "C", "C", "C", "C", "C", "C", "C", "C", "C", "C", "C", "C", "C", "C", "C", "C", "C", "C", "C", "C", "C", "C", "C", "C", "C", "C", "C", "C", "C", "C", "C", "C", "C", "C", "C", "C", "C", "C", "C", "C", "C", "C", "C", "C", "C", "C", "C", "N", "N", "N", "N", "N", "B", "B", "La", "La", "B", "B", "B", "B", "B", "B", "B", "B", "B", "B", "B", "B", "La", "La", "B", "B", "B", "B", "B", "B", "B", "B", "B", "B", "B", "B", "La", "La", "B", "B"], "cartesian_positions_angstrom": [[-0.252, 0.754, -12.882], [-2.29, 6.812, -12.883], [0.507, 2.256, -12.83], [-3.049, 5.31, -12.829], [-1.548, 4.555, -12.726], [-0.995, 3.008, -12.729], [-0.793, 6.07, -12.736], [-1.75, 1.493, -12.734], [-0.447, 1.754, -11.49], [-2.093, 5.81, -11.491], [0.354, 4.48, -10.826], [-2.901, 3.088, -10.834], [-2.404, 6.474, -9.766], [-0.132, 1.088, -9.766], [-1.268, 3.779, -8.904], [-1.251, 6.351, -8.841], [-1.282, 1.215, -8.844], [-3.887, 3.799, -8.829], [1.355, 3.773, -8.83], [-1.269, 2.55, -8.043], [-1.256, 5.007, -8.047], [-3.78, 5.046, -8.014], [1.269, 5.036, -7.968], [-3.79, 2.534, -7.967], [-0.012, 2.545, -7.123], [-2.512, 5.022, -7.128], [-0.005, 5.033, -7.126], [-2.518, 2.531, -7.119], [-5.039, 2.524, -7.075], [-2.517, 1.259, -6.234], [-2.511, 3.782, -6.226], [-0.008, 3.79, -6.224], [-0.001, 1.278, -6.217], [-2.518, 6.284, -6.22], [-3.774, 3.782, -5.333], [-1.256, 6.295, -5.337], [-1.265, 1.266, -5.332], [1.258, 3.78, -5.336], [-1.26, 3.776, -5.331], [1.261, 5.037, -4.444], [1.259, 2.524, -4.447], [-1.26, 5.039, -4.447], [-3.776, 2.52, -4.444], [-1.259, 2.52, -4.441], [0.0, 5.036, -3.561], [-2.518, 2.518, -3.561], [-2.518, 5.036, -3.561], [0.0, 0.0, -3.561], [0.0, 2.518, -3.561], [0.0, 6.294, -2.67], [-2.518, 3.777, -2.67], [-2.518, 6.294, -2.67], [0.0, 1.259, -2.67], [0.0, 3.777, -2.67], [1.259, 3.777, -1.78], [-1.259, 1.259, -1.78], [-1.259, 3.777, -1.78], [-1.259, 6.294, -1.78], [-3.777, 3.777, -1.78], [1.259, 5.036, -0.89], [-1.259, 2.518, -0.89], [-1.259, 5.036, -0.89], [-3.777, 2.518, -0.89], [1.259, 2.518, -0.89], [-2.518, 5.036, 0.0], [0.0, 0.0, 0.0], [0.0, 2.518, 0.0], [0.0, 5.036, 0.0], [-2.518, 2.518, 0.0], [-2.518, 6.294, 0.89], [0.0, 1.259, 0.89], [0.0, 3.777, 0.89], [-2.518, 1.259, 0.89], [-2.518, 3.777, 0.89], [-1.259, 3.777, 1.78], [-1.259, 6.294, 1.78], [-3.777, 3.777, 1.78], [1.259, 3.777, 1.78], [-1.259, 1.259, 1.78], [-1.259, 5.036, 2.67], [-3.777, 2.518, 2.67], [1.259, 2.518, 2.67], [1.259, 5.036, 2.67], [-1.259, 2.518, 2.67], [0.0, 2.518, 3.561], [0.0, 5.036, 3.561], [-2.518, 2.518, 3.561], [-2.518, 5.036, 3.561], [0.0, 0.0, 3.561], [-2.515, 3.776, 4.452], [-2.517, 1.266, 4.451], [-0.006, 3.773, 4.451], [0.006, 1.265, 4.446], [-2.509, 6.287, 4.453], [-1.257, 1.27, 5.334], [-1.266, 3.772, 5.348], [-3.767, 3.772, 5.346], [1.26, 3.767, 5.332], [-1.253, 6.29, 5.352], [1.256, 5.038, 6.194], [-1.267, 2.532, 6.245], [-1.263, 5.023, 6.239], [-3.77, 5.02, 6.238], [-3.778, 2.52, 6.242], [0.008, 5.027, 7.086], [-0.016, 0.007, 7.093], [0.003, 2.519, 7.132], [-2.526, 2.538, 7.164], [-2.515, 5.003, 7.166], [0.102, 3.764, 7.951], [-0.105, 1.275, 7.954], [-0.013, 6.239, 7.969], [-2.495, 6.342, 7.968], [-2.515, 3.769, 8.022], [-1.38, 1.07, 8.891], [1.381, 3.946, 8.885], [-4.143, 3.072, 9.953], [-0.888, 4.461, 9.961], [-3.342, 5.795, 10.611], [-1.694, 1.741, 10.612], [-2.037, 6.058, 11.852], [-0.474, 6.515, 11.852], [-2.798, 4.546, 11.849], [-2.244, 2.998, 11.849], [0.733, 2.777, 11.952], [-0.745, 2.241, 11.954], [1.5, 4.276, 12.003], [1.021, 5.771, 12.007], [-3.116, 5.631, 13.169], [-1.921, 1.904, 13.17], [-4.409, 3.138, 14.038], [-0.615, 4.39, 14.039], [-3.132, 5.644, 14.873], [-1.905, 1.895, 14.874], [1.511, 4.273, 16.131], [-2.268, 3.018, 16.132], [0.756, 2.762, 16.132], [-0.506, 6.54, 16.133], [-2.013, 6.036, 16.134], [-0.757, 2.26, 16.133], [-2.769, 4.524, 16.136], [1.005, 5.787, 16.135], [-3.132, 5.645, 17.392], [-1.903, 1.896, 17.392], [-4.409, 3.14, 18.244], [-0.614, 4.393, 18.242], [-3.118, 5.636, 19.097], [-1.919, 1.909, 19.096]]}, "structure_relaxed_in_r2scan": {"lattice_angstrom": [[2.518, 5.035, 0.0], [-5.035, 2.518, 0.0], [-1.262, -0.002, 33.027]], "species": ["B", "B", "B", "B", "B", "B", "B", "B", "B", "B", "La", "La", "B", "B", "N", "N", "N", "N", "N", "C", "C", "C", "C", "C", "C", "C", "C", "C", "C", "C", "C", "C", "C", "C", "C", "C", "C", "C", "C", "C", "C", "C", "C", "C", "C", "C", "C", "C", "C", "C", "C", "C", "C", "C", "C", "C", "C", "C", "C", "C", "C", "C", "C", "C", "C", "C", "C", "C", "C", "C", "C", "C", "C", "C", "C", "C", "C", "C", "C", "C", "C", "C", "C", "C", "C", "C", "C", "C", "C", "C", "C", "C", "C", "C", "C", "C", "C", "C", "C", "C", "C", "C", "C", "C", "C", "C", "C", "C", "C", "N", "N", "N", "N", "N", "B", "B", "La", "La", "B", "B", "B", "B", "B", "B", "B", "B", "B", "B", "B", "B", "La", "La", "B", "B", "B", "B", "B", "B", "B", "B", "B", "B", "B", "B", "La", "La", "B", "B"], "cartesian_positions_angstrom": [[-0.238, 0.749, -12.883], [-2.276, 6.806, -12.883], [0.519, 2.253, -12.842], [-3.033, 5.302, -12.842], [-1.532, 4.544, -12.733], [-0.982, 3.011, -12.732], [-0.776, 6.065, -12.717], [-1.737, 1.49, -12.716], [-0.446, 1.77, -11.496], [-2.067, 5.785, -11.497], [0.391, 4.46, -10.85], [-2.906, 3.096, -10.852], [-2.386, 6.411, -9.764], [-0.13, 1.14, -9.76], [-1.254, 3.778, -8.909], [-1.243, 6.33, -8.854], [-1.273, 1.223, -8.847], [-3.889, 3.787, -8.839], [1.374, 3.757, -8.84], [-1.263, 2.551, -8.042], [-1.256, 5.006, -8.041], [-3.78, 5.031, -8.011], [1.274, 5.029, -7.977], [-3.787, 2.516, -7.976], [-0.005, 2.529, -7.128], [-2.516, 5.012, -7.13], [0.001, 5.02, -7.131], [-2.516, 2.522, -7.13], [-5.032, 2.512, -7.085], [-2.515, 1.253, -6.243], [-2.512, 3.771, -6.228], [-0.008, 3.771, -6.23], [0.001, 1.264, -6.224], [-2.514, 6.277, -6.222], [-3.775, 3.777, -5.34], [-1.252, 6.293, -5.34], [-1.259, 1.261, -5.341], [1.257, 3.768, -5.341], [-1.26, 3.776, -5.336], [1.258, 5.032, -4.455], [1.259, 2.514, -4.449], [-1.255, 5.032, -4.45], [-3.777, 2.519, -4.45], [-1.262, 2.519, -4.45], [0.0, 5.036, -3.561], [-2.518, 2.518, -3.561], [-2.518, 5.036, -3.561], [0.0, 0.0, -3.561], [0.0, 2.518, -3.561], [0.0, 6.294, -2.67], [-2.518, 3.777, -2.67], [-2.518, 6.294, -2.67], [0.0, 1.259, -2.67], [0.0, 3.777, -2.67], [1.259, 3.777, -1.78], [-1.259, 1.259, -1.78], [-1.259, 3.777, -1.78], [-1.259, 6.294, -1.78], [-3.777, 3.777, -1.78], [1.259, 5.036, -0.89], [-1.259, 2.518, -0.89], [-1.259, 5.036, -0.89], [-3.777, 2.518, -0.89], [1.259, 2.518, -0.89], [-2.518, 5.036, 0.0], [0.0, 0.0, 0.0], [0.0, 2.518, 0.0], [0.0, 5.036, 0.0], [-2.518, 2.518, 0.0], [-2.518, 6.294, 0.89], [0.0, 1.259, 0.89], [0.0, 3.777, 0.89], [-2.518, 1.259, 0.89], [-2.518, 3.777, 0.89], [-1.259, 3.777, 1.78], [-1.259, 6.294, 1.78], [-3.777, 3.777, 1.78], [1.259, 3.777, 1.78], [-1.259, 1.259, 1.78], [-1.259, 5.036, 2.67], [-3.777, 2.518, 2.67], [1.259, 2.518, 2.67], [1.259, 5.036, 2.67], [-1.259, 2.518, 2.67], [0.0, 2.518, 3.561], [0.0, 5.036, 3.561], [-2.518, 2.518, 3.561], [-2.518, 5.036, 3.561], [0.0, 0.0, 3.561], [-2.518, 3.777, 4.447], [-2.514, 1.259, 4.45], [0.002, 3.772, 4.45], [-0.0, 1.262, 4.45], [-2.507, 6.294, 4.451], [-1.256, 1.263, 5.335], [-1.262, 3.771, 5.338], [-3.774, 3.766, 5.338], [1.266, 3.766, 5.33], [-1.251, 6.29, 5.351], [1.262, 5.03, 6.198], [-1.262, 2.53, 6.24], [-1.258, 5.02, 6.239], [-3.772, 5.014, 6.233], [-3.778, 2.52, 6.242], [0.013, 5.04, 7.085], [-0.012, 0.006, 7.088], [0.003, 2.521, 7.118], [-2.523, 2.553, 7.152], [-2.512, 5.006, 7.147], [0.112, 3.767, 7.947], [-0.114, 1.279, 7.95], [-0.013, 6.262, 7.963], [-2.507, 6.332, 7.96], [-2.517, 3.781, 8.02], [-1.389, 1.141, 8.874], [1.387, 3.896, 8.874], [-4.167, 3.093, 9.961], [-0.869, 4.458, 9.963], [-3.329, 5.784, 10.608], [-1.708, 1.769, 10.608], [-2.039, 6.064, 11.828], [-0.482, 6.523, 11.828], [-2.793, 4.541, 11.844], [-2.244, 3.009, 11.844], [0.742, 2.783, 11.953], [-0.741, 2.252, 11.954], [1.498, 4.288, 11.994], [1.018, 5.784, 11.994], [-3.127, 5.65, 13.161], [-1.91, 1.902, 13.162], [-4.425, 3.151, 14.098], [-0.612, 4.399, 14.098], [-3.132, 5.654, 14.809], [-1.906, 1.897, 14.809], [1.51, 4.281, 16.068], [-2.271, 3.026, 16.068], [0.752, 2.767, 16.068], [-0.51, 6.543, 16.068], [-2.01, 6.043, 16.068], [-0.754, 2.266, 16.068], [-2.767, 4.524, 16.068], [1.005, 5.787, 16.068], [-3.131, 5.653, 17.328], [-1.906, 1.897, 17.328], [-4.425, 3.15, 18.039], [-0.612, 4.398, 18.04], [-3.127, 5.649, 18.977], [-1.91, 1.9, 18.977]]}}], "notes_on_the_results": {"notes": ["the search could add or remove atoms at the chemical potentials given, as if from a reservoir, and the interface energy includes what that gained; had the two crystals been their only source, with pure elements left over, the same cells would give 3.20 J/m², or less if those elements reacted in turn"]}, "run_times": ["structure search with the learned potential PET-MAD (148 atoms): 1,316 s on 16 vCPUs (AMD EPYC).", "r²SCAN relaxation in our DFT code (148 atoms): 136 s on 16 vCPUs (Intel Xeon).", "r²SCAN single point in our DFT code (148 atoms): 226 s on 16 vCPUs (AMD EPYC)."]}